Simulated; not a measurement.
{"formula": "Eu2Mg3H10", "space_group": "C2/m", "property": "infrared spectrum", "method": {"name": "r²SCAN, from the harmonic vibrations at Γ and the Born charges, with those charges from Berry phases, and with the electronic permittivity in HSE06", "program": "dft", "known_error": "In our tests of r²SCAN on 200 measured infrared and Raman lines of 41 crystals, half of the frequencies were within 1.6% and nine in ten within 7%, soft ones worst, but no intensity was compared with a measurement; none of those tests was on a magnet."}, "notes": ["By symmetry, the optical modes are 24Ag + 18Bg, seen in Raman spectra alone; and 18Au + 27Bu, seen in infrared spectra alone.", "Only a few kinds of bond are examined in naming a mode's motion, so it may also stretch others.", "The lines are at their harmonic, transverse frequencies, and a negative one is imaginary. Stability away from Γ wasn't calculated. Intensities are areas, averaged over directions and for a mole of the formula as it's written. A relative one has the largest as 100, and is null where symmetry forbids the line. Brackets give the direction of the field that is absorbed. Only the main shares of the kinetic energy are given.", "The remaining notes are on the crystal's structure and ground state.", "The measured crystal that matches it was made under high pressure, and may be only metastable at normal pressure.", "r²SCAN can make the volume of a compound of divalent Eu 5% too small.", "r²SCAN puts europium's filled 4f states too high, so the real gap may be much wider than r²SCAN's.", "r²SCAN can choose the wrong magnetic order, or give one to a crystal that really has none."], "caution": "Some of these results are doubtful; see the notes after them.", "structure": {"cell": {"a": 17.378, "b": 5.62, "c": 7.246, "beta": 110.93}, "sites": [["Eu", "4i", 0.1165, 0, 0.722], ["Eu", "4i", 0.2231, 0, 0.3186], ["Mg", "4g", 0, 0.2415, 0], ["Mg", "4i", 0.3245, 0, 0.9755], ["Mg", "4i", 0.4248, 0, 0.5524], ["H", "4e", 0.25, 0.25, 0], ["H", "4h", 0, 0.2642, 0.5], ["H", "4i", 0.0118, 0, 0.1919], ["H", "4i", 0.2597, 0, 0.702], ["H", "4i", 0.3638, 0, 0.2579], ["H", "4i", 0.4808, 0, 0.823], ["H", "8j", 0.1151, 0.2244, 0.0337], ["H", "8j", 0.1542, 0.2526, 0.4817]], "relaxed_in": "r²SCAN", "starting_structure": "a measured one, of the deuterated compound, from the Crystallography Open Database"}, "values": {"infrared_active_lines": 45, "strongest_line_cm-1": null, "as_calculated_for_the_unstable_structure": {"strongest_line_cm-1": 613, "its_intensity_km_per_mol": 5519, "total_intensity_km_per_mol": 31236, "highest_polar_longitudinal_frequency_cm-1": 1494, "lines": [{"frequency_cm-1": -239, "symmetry": "Au (∥ b)", "relative_intensity": 0, "raman_active": false, "kinetic_energy": "H 91%"}, {"frequency_cm-1": -152, "symmetry": "Au (∥ b)", "relative_intensity": 28, "raman_active": false, "kinetic_energy": "H 65%, Mg 28%"}, {"frequency_cm-1": -12, "symmetry": "Bg", "relative_intensity": null, "raman_active": true, "kinetic_energy": "Eu 95%"}, {"frequency_cm-1": 26, "symmetry": "Bu (⊥ b)", "relative_intensity": 5, "raman_active": false, "kinetic_energy": "Eu 66%, Mg 20%"}, {"frequency_cm-1": 43, "symmetry": "Bg", "relative_intensity": null, "raman_active": true, "kinetic_energy": "Eu 97%"}, {"frequency_cm-1": 62, "symmetry": "Bu (⊥ b)", "relative_intensity": 1, "raman_active": false, "kinetic_energy": "Eu 88%"}, {"frequency_cm-1": 70, "symmetry": "Ag", "relative_intensity": null, "raman_active": true, "kinetic_energy": "Eu 99%"}, {"frequency_cm-1": 76, "symmetry": "Ag", "relative_intensity": null, "raman_active": true, "kinetic_energy": "Eu 99%"}, {"frequency_cm-1": 83, "symmetry": "Au (∥ b)", "relative_intensity": 0, "raman_active": false, "kinetic_energy": "Eu 90%"}, {"frequency_cm-1": 85, "symmetry": "Ag", "relative_intensity": null, "raman_active": true, "kinetic_energy": "Eu 98%"}, {"frequency_cm-1": 101, "symmetry": "Ag", "relative_intensity": null, "raman_active": true, "kinetic_energy": "Eu 99%"}, {"frequency_cm-1": 111, "symmetry": "Bu (⊥ b)", "relative_intensity": 5, "raman_active": false, "kinetic_energy": "Mg 45%, Eu 44%"}, {"frequency_cm-1": 133, "symmetry": "Bu (⊥ b)", "relative_intensity": 2, "raman_active": false, "kinetic_energy": "Mg 66%, Eu 28%"}, {"frequency_cm-1": 136, "symmetry": "Au (∥ b)", "relative_intensity": 0, "raman_active": false, "kinetic_energy": "Mg 81%"}, {"frequency_cm-1": 149, "symmetry": "Bu (⊥ b)", "relative_intensity": 2, "raman_active": false, "kinetic_energy": "Mg 80%"}, {"frequency_cm-1": 163, "symmetry": "Bg", "relative_intensity": null, "raman_active": true, "kinetic_energy": "Mg 95%"}, {"frequency_cm-1": 204, "symmetry": "Bu (⊥ b)", "relative_intensity": 0, "raman_active": false, "kinetic_energy": "Mg 89%"}, {"frequency_cm-1": 208, "symmetry": "Bg", "relative_intensity": null, "raman_active": true, "kinetic_energy": "Mg 93%"}, {"frequency_cm-1": 215, "symmetry": "Bg", "relative_intensity": null, "raman_active": true, "kinetic_energy": "Mg 92%"}, {"frequency_cm-1": 226, "symmetry": "Ag", "relative_intensity": null, "raman_active": true, "kinetic_energy": "Mg 95%"}, {"frequency_cm-1": 229, "symmetry": "Au (∥ b)", "relative_intensity": 0, "raman_active": false, "kinetic_energy": "Mg 81%"}, {"frequency_cm-1": 252, "symmetry": "Bu (⊥ b)", "relative_intensity": 0, "raman_active": false, "kinetic_energy": "Mg 90%"}, {"frequency_cm-1": 257, "symmetry": "Ag", "relative_intensity": null, "raman_active": true, "kinetic_energy": "Mg 91%"}, {"frequency_cm-1": 259, "symmetry": "Ag", "relative_intensity": null, "raman_active": true, "kinetic_energy": "Mg 96%"}, {"frequency_cm-1": 263, "symmetry": "Bg", "relative_intensity": null, "raman_active": true, "kinetic_energy": "Mg 89%"}, {"frequency_cm-1": 283, "symmetry": "Bu (⊥ b)", "relative_intensity": 1, "raman_active": false, "kinetic_energy": "Mg 94%"}, {"frequency_cm-1": 290, "symmetry": "Au (∥ b)", "relative_intensity": 0, "raman_active": false, "kinetic_energy": "Mg 59%, H 39%"}, {"frequency_cm-1": 297, "symmetry": "Ag", "relative_intensity": null, "raman_active": true, "kinetic_energy": "Mg 97%"}, {"frequency_cm-1": 372, "symmetry": "Bu (⊥ b)", "relative_intensity": 13, "raman_active": false, "kinetic_energy": "H 67%, Mg 31%"}, {"frequency_cm-1": 419, "symmetry": "Bg", "relative_intensity": null, "raman_active": true, "kinetic_energy": "H 93%"}, {"frequency_cm-1": 426, "symmetry": "Ag", "relative_intensity": null, "raman_active": true, "kinetic_energy": "Mg 86%"}, {"frequency_cm-1": 486, "symmetry": "Ag", "relative_intensity": null, "raman_active": true, "kinetic_energy": "H 81%, Mg 19%"}, {"frequency_cm-1": 490, "symmetry": "Au (∥ b)", "relative_intensity": 68, "raman_active": false, "kinetic_energy": "H 85%"}, {"frequency_cm-1": 498, "symmetry": "Bg", "relative_intensity": null, "raman_active": true, "kinetic_energy": "H 85%"}, {"frequency_cm-1": 509, "symmetry": "Bu (⊥ b)", "relative_intensity": 60, "raman_active": false, "kinetic_energy": "H 89%"}, {"frequency_cm-1": 579, "symmetry": "Bu (⊥ b)", "relative_intensity": 59, "raman_active": false, "kinetic_energy": "H 96%"}, {"frequency_cm-1": 603, "symmetry": "Ag", "relative_intensity": null, "raman_active": true, "kinetic_energy": "H 98%"}, {"frequency_cm-1": 613, "symmetry": "Bu (⊥ b)", "relative_intensity": 100, "raman_active": false, "kinetic_energy": "H 95%"}, {"frequency_cm-1": 631, "symmetry": "Bu (⊥ b)", "relative_intensity": 3, "raman_active": false, "kinetic_energy": "H 98%"}, {"frequency_cm-1": 653, "symmetry": "Au (∥ b)", "relative_intensity": 0, "raman_active": false, "kinetic_energy": "H 100%"}, {"frequency_cm-1": 668, "symmetry": "Ag", "relative_intensity": null, "raman_active": true, "kinetic_energy": "H 100%"}, {"frequency_cm-1": 681, "symmetry": "Ag", "relative_intensity": null, "raman_active": true, "kinetic_energy": "H 99%"}, {"frequency_cm-1": 689, "symmetry": "Bg", "relative_intensity": null, "raman_active": true, "kinetic_energy": "H 99%"}, {"frequency_cm-1": 696, "symmetry": "Au (∥ b)", "relative_intensity": 9, "raman_active": false, "kinetic_energy": "H 100%"}, {"frequency_cm-1": 720, "symmetry": "Bg", "relative_intensity": null, "raman_active": true, "kinetic_energy": "H 99%"}, {"frequency_cm-1": 722, "symmetry": "Bu (⊥ b)", "relative_intensity": 31, "raman_active": false, "kinetic_energy": "H 98%"}, {"frequency_cm-1": 723, "symmetry": "Au (∥ b)", "relative_intensity": 2, "raman_active": false, "kinetic_energy": "H 100%"}, {"frequency_cm-1": 746, "symmetry": "Bg", "relative_intensity": null, "raman_active": true, "kinetic_energy": "H 100%"}, {"frequency_cm-1": 784, "symmetry": "Bu (⊥ b)", "relative_intensity": 0, "raman_active": false, "kinetic_energy": "H 99%"}, {"frequency_cm-1": 806, "symmetry": "Ag", "relative_intensity": null, "raman_active": true, "kinetic_energy": "H 99%"}, {"frequency_cm-1": 820, "symmetry": "Ag", "relative_intensity": null, "raman_active": true, "kinetic_energy": "H 99%"}, {"frequency_cm-1": 825, "symmetry": "Bg", "relative_intensity": null, "raman_active": true, "kinetic_energy": "H 99%"}, {"frequency_cm-1": 834, "symmetry": "Au (∥ b)", "relative_intensity": 44, "raman_active": false, "kinetic_energy": "H 97%"}, {"frequency_cm-1": 846, "symmetry": "Bu (⊥ b)", "relative_intensity": 1, "raman_active": false, "kinetic_energy": "H 99%"}, {"frequency_cm-1": 861, "symmetry": "Au (∥ b)", "relative_intensity": 0, "raman_active": false, "kinetic_energy": "H 98%", "motion": "stretches Mg–H"}, {"frequency_cm-1": 863, "symmetry": "Bu (⊥ b)", "relative_intensity": 2, "raman_active": false, "kinetic_energy": "H 98%"}, {"frequency_cm-1": 874, "symmetry": "Au (∥ b)", "relative_intensity": 9, "raman_active": false, "kinetic_energy": "H 99%"}, {"frequency_cm-1": 882, "symmetry": "Bg", "relative_intensity": null, "raman_active": true, "kinetic_energy": "H 97%"}, {"frequency_cm-1": 904, "symmetry": "Bu (⊥ b)", "relative_intensity": 4, "raman_active": false, "kinetic_energy": "H 99%"}, {"frequency_cm-1": 939, "symmetry": "Ag", "relative_intensity": null, "raman_active": true, "kinetic_energy": "H 99%"}, {"frequency_cm-1": 1004, "symmetry": "Bg", "relative_intensity": null, "raman_active": true, "kinetic_energy": "H 100%", "motion": "stretches Mg–H"}, {"frequency_cm-1": 1008, "symmetry": "Bu (⊥ b)", "relative_intensity": 0, "raman_active": false, "kinetic_energy": "H 99%", "motion": "stretches Mg–H"}, {"frequency_cm-1": 1011, "symmetry": "Ag", "relative_intensity": null, "raman_active": true, "kinetic_energy": "H 99%", "motion": "stretches Mg–H"}, {"frequency_cm-1": 1024, "symmetry": "Bu (⊥ b)", "relative_intensity": 15, "raman_active": false, "kinetic_energy": "H 97%", "motion": "stretches Mg–H"}, {"frequency_cm-1": 1053, "symmetry": "Bg", "relative_intensity": null, "raman_active": true, "kinetic_energy": "H 100%", "motion": "stretches Mg–H"}, {"frequency_cm-1": 1078, "symmetry": "Au (∥ b)", "relative_intensity": 15, "raman_active": false, "kinetic_energy": "H 96%", "motion": "stretches Mg–H"}, {"frequency_cm-1": 1097, "symmetry": "Bu (⊥ b)", "relative_intensity": 6, "raman_active": false, "kinetic_energy": "H 98%", "motion": "stretches Mg–H"}, {"frequency_cm-1": 1104, "symmetry": "Ag", "relative_intensity": null, "raman_active": true, "kinetic_energy": "H 100%", "motion": "stretches Mg–H"}, {"frequency_cm-1": 1137, "symmetry": "Bu (⊥ b)", "relative_intensity": 3, "raman_active": false, "kinetic_energy": "H 100%", "motion": "stretches Mg–H"}, {"frequency_cm-1": 1144, "symmetry": "Ag", "relative_intensity": null, "raman_active": true, "kinetic_energy": "H 99%", "motion": "stretches Mg–H"}, {"frequency_cm-1": 1193, "symmetry": "Au (∥ b)", "relative_intensity": 13, "raman_active": false, "kinetic_energy": "H 99%", "motion": "stretches Mg–H"}, {"frequency_cm-1": 1198, "symmetry": "Ag", "relative_intensity": null, "raman_active": true, "kinetic_energy": "H 99%", "motion": "stretches Mg–H"}, {"frequency_cm-1": 1215, "symmetry": "Bg", "relative_intensity": null, "raman_active": true, "kinetic_energy": "H 99%", "motion": "stretches Mg–H"}, {"frequency_cm-1": 1216, "symmetry": "Au (∥ b)", "relative_intensity": 0, "raman_active": false, "kinetic_energy": "H 99%", "motion": "stretches Mg–H"}, {"frequency_cm-1": 1251, "symmetry": "Bu (⊥ b)", "relative_intensity": 10, "raman_active": false, "kinetic_energy": "H 99%", "motion": "stretches Mg–H"}, {"frequency_cm-1": 1259, "symmetry": "Bg", "relative_intensity": null, "raman_active": true, "kinetic_energy": "H 99%", "motion": "stretches Mg–H"}, {"frequency_cm-1": 1274, "symmetry": "Ag", "relative_intensity": null, "raman_active": true, "kinetic_energy": "H 99%", "motion": "stretches Mg–H"}, {"frequency_cm-1": 1308, "symmetry": "Au (∥ b)", "relative_intensity": 0, "raman_active": false, "kinetic_energy": "H 100%", "motion": "stretches Mg–H"}, {"frequency_cm-1": 1312, "symmetry": "Bu (⊥ b)", "relative_intensity": 21, "raman_active": false, "kinetic_energy": "H 99%", "motion": "stretches Mg–H"}, {"frequency_cm-1": 1339, "symmetry": "Bg", "relative_intensity": null, "raman_active": true, "kinetic_energy": "H 99%", "motion": "stretches Mg–H"}, {"frequency_cm-1": 1364, "symmetry": "Bu (⊥ b)", "relative_intensity": 13, "raman_active": false, "kinetic_energy": "H 99%", "motion": "stretches Mg–H"}, {"frequency_cm-1": 1379, "symmetry": "Ag", "relative_intensity": null, "raman_active": true, "kinetic_energy": "H 99%", "motion": "stretches Mg–H"}, {"frequency_cm-1": 1413, "symmetry": "Au (∥ b)", "relative_intensity": 6, "raman_active": false, "kinetic_energy": "H 99%", "motion": "stretches Mg–H"}, {"frequency_cm-1": 1418, "symmetry": "Bu (⊥ b)", "relative_intensity": 9, "raman_active": false, "kinetic_energy": "H 99%", "motion": "stretches Mg–H"}, {"frequency_cm-1": 1441, "symmetry": "Ag", "relative_intensity": null, "raman_active": true, "kinetic_energy": "H 99%", "motion": "stretches Mg–H"}, {"frequency_cm-1": 1490, "symmetry": "Bu (⊥ b)", "relative_intensity": 1, "raman_active": false, "kinetic_energy": "H 100%", "motion": "stretches Mg–H"}, {"frequency_cm-1": 1592, "symmetry": "Ag", "relative_intensity": null, "raman_active": true, "kinetic_energy": "H 99%", "motion": "stretches Mg–H"}]}}, "ground_state": {"method": "r²SCAN", "program": "dft", "energy_above_hull_meV_per_atom": 14, "magnetic_order": "ferromagnetic"}, "notes_on_the_results": {"notes": ["Those differ slightly, which adds to the error of any difference between the runs, and can by itself fail a check.", "The field's k-mesh was a little too coarse. So HSE06's response is corrected by half of the change that PBEsol+U shows from that mesh to a converged one, since HSE06's electronic permittivity changed by about that share in our tests. Uncorrected, the mean electronic permittivity is 4.58. In our tests HSE06's electronic permittivity was 5% below the measured one in MnO, but 20 and 51% above it in two compounds of Eu.", "No line or strength counts as a value, since the structure is unstable.", "The Born charges, as means over directions and each element's atoms, are 2.29 for Eu, 1.83 for Mg and −1.01 for H.", "An imaginary frequency means that in r²SCAN the crystal would distort along that vibration. Moving the atoms along the vibration at 239i cm⁻¹ would lower the space group to C2."]}, "run_times": {"this_property": ["r²SCAN finite-difference Γ-point phonons with their ground state (30 atoms, 135 k-points, spin-polarised): 51 min on 16 vCPUs (Intel Xeon).", "r²SCAN single point with Berry-phase polarisation, 54 runs (30 atoms, 245 k-points, spin-polarised): 23 s to 5.6 min each on 16 vCPUs, summing to 86 min.", "HSE06 single point (30 atoms, 24 k-points, spin-polarised): 78 s on 16 vCPUs (Intel Xeon).", "HSE06 DFPT permittivity and Born charges with their ground state (30 atoms, 24 k-points, spin-polarised): 39 min on 32 vCPUs (Intel Xeon).", "PBEsol+U single point (30 atoms, 36 k-points, spin-polarised): 19 s on 4 vCPUs (Intel Xeon).", "PBEsol+U single point (30 atoms, 135 k-points, spin-polarised): 23 s on 16 vCPUs (Intel Xeon).", "PBEsol+U single point with band energies, 3 runs (30 atoms, 135 k-points, spin-polarised): from 15 s (bands at 15 k-points) to 28 s (bands at 68 k-points) on 16 vCPUs (Intel Xeon), summing to 61 s.", "PBEsol+U DFPT permittivity and Born charges with their ground state (30 atoms, 24 k-points, spin-polarised): 2.2 min on 16 vCPUs (Intel Xeon).", "PBEsol+U DFPT permittivity and Born charges with their ground state (30 atoms, 48 k-points, further k-points of its own for the field's response, spin-polarised): 2.4 min on 16 vCPUs (Intel Xeon).", "Together these used 59 vCPU-hours."]}}